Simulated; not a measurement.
{"formula": "Li2SrCoO4", "space_group": "I-42m", "property": "refractive index and optical absorption", "method": {"name": "r²SCAN+U by independent particles, moved to HSE06's gap, without excitons, local fields, phonons or spin–orbit coupling", "program": "dft", "known_error": "We have no test on magnets, and in our tests on 54 other crystals with direct gaps over 1.2 eV, it missed the refractive index measured below the gap by 3% on average."}, "notes": ["In a magnet one shift for all transitions is crude, and those within an ion's own shell, which colour many such crystals, are missing.", "The onsets share the error of HSE06's gap. In our tests on 44 magnetic insulators of 3d metals, HSE06 missed the measured gap, mostly an edge of absorption, by 0.7 eV on average, and was usually too wide.", "Coordinates of k are in the reciprocal axes of the conventional cell.", "The remaining notes are on the crystal's structure and ground state.", "In our tests on oxides, the gap in r²SCAN with a U missed measured ones by 0.5 eV on average, and was about as often too wide as too narrow.", "r²SCAN+U can choose the wrong magnetic order, or give one to a crystal that really has none."], "structure": {"cell": {"a": 5.287, "c": 6.725}, "sites": [["Li", "4d", 0, 0.5, 0.25], ["Sr", "2a", 0, 0, 0], ["Co", "2b", 0, 0, 0.5], ["O", "8i", 0.1958, 0.1958, 0.3442]], "relaxed_in": "r²SCAN+U (U = 2.3 eV on Co)", "starting_structure": "a calculated one from the Alexandria database"}, "values": {"refractive_index_at_long_wavelengths": 2.02, "electronic_permittivity": 4.07, "refractive_index_at_589_nm": 2.14, "refractive_index_at_589_nm_by_polarisation": {"across c": 2.13, "along c": 2.15}, "birefringence_at_long_wavelengths": 0.015, "birefringence_at_589_nm": 0.015, "abbe_number": 9.6, "onset_of_direct_absorption_at_1_per_μm_eV": 3.02, "onset_above_band_gap_eV": 0.13, "onset_of_direct_absorption_at_10_per_μm_eV": 3.32, "direct_absorption_at_589_nm_per_μm": 0, "efficiency_of_an_ideal_solar_cell_0.5_μm_thick_by_direct_absorption_percent": 4.2}, "ground_state": {"method": "r²SCAN+U", "program": "dft", "energy_above_hull_meV_per_atom": 38, "magnetic_order": "ferromagnetic"}, "notes_on_the_results": {"notes": ["Every transition is moved up by 1.01 eV, which makes the least direct gap 2.90 eV, as in HSE06. That is also its band gap.", "The transition across r²SCAN+U's least direct gap, at the zone-boundary point k = (0, 0, 1), is forbidden or nearly so: its Kane energy 2|p|²/m is under 0.01 eV. The first transition at that point whose mean Kane energy is 1 eV or more lies 1.09 eV higher.", "Some polarisation reaches 1 per μm at 2.99 eV, and at 3.13 eV all of them do, a spread of 0.14 eV. By axis, it is first reached at 3.13 eV across c and 2.99 eV along c.", "Up to 10 eV, the mean ε₂, smoothed by 0.1 eV, has peaks of 3.6 at 3.5 eV, 3.8 at 4.3 eV, 6.8 at 5.3 eV and 2.8 at 6.4 eV.", "Sunlight (AM1.5G) offers 2.5 mA/cm² above the band gap of 2.90 eV, of which a film 500 nm thick on a mirror, with no reflection at its front, absorbs 1.8. With only the radiative loss of a perfect absorber with that gap, a film's efficiency would be 4.2%."]}, "run_times": {"this_property": ["HSE06 single point with band energies (8 atoms, 75 k-points, bands at 4 k-points, spin-polarised): 19 s on 16 vCPUs (Intel Xeon).", "r²SCAN+U single point with independent-particle optics (8 atoms, 8×8×8 k-mesh, 64 bands, k·p interpolation between the k-points, spin-polarised): 51 s on 4 vCPUs (AMD EPYC).", "r²SCAN+U single point with independent-particle optics (8 atoms, 8×8×8 k-mesh, 1 k-point for the optics, 22 empty bands, spin-polarised): 32 s on 4 vCPUs (AMD EPYC).", "Together these used 11 vCPU-minutes."]}}